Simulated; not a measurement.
{"series": "Wurtzites with 4 Mg on cation sites and 4 Zr on cation sites, in a cell of 48 formula units, stress-free", "what_changes": "the host", "about": "These values are gathered from the members' own records, and the series may have further members that aren't given here. A pair of members is compared in the methods that have both. The methods disagree on it if two put it in opposite orders, each by more than any stated margin, and it's otherwise too close to tell if one is within that margin. Signs are counted likewise. A percentage is null where the mean size is within the margin. Agreement between methods doesn't show that they're right.", "quantities": [{"quantity": "the rock salt phase's energy over the wurtzite phase's, in meV per formula unit", "methods_and_checks": ["DFT, from structures that the learned potential PET-MAD proposed. Each semilocal functional has its own relaxations, and any other method is a single point on those of r²SCAN+rVV10. Rock salt's cations are always quasi-random. The nearest checks against measurements follow, for r²SCAN+rVV10. The dopant's share past which rock salt is lower than wurtzite, against where it first appears in films: 33% off on 4 values (mark 25%). This missed our marks. It's 49% against 35 to 40% in AlScN, 37% against 58% in ZnMgO, and 19% against 30% in AlCrN."], "members": [{"member": "AlN", "r²SCAN+rVV10": 224.8, "r²SCAN": 267.1, "PBEsol": 137.7, "LDA": 122.6, "HSE06": 218.1}, {"member": "GaN", "r²SCAN+rVV10": 625.1, "r²SCAN": 679.6, "PBEsol": 593.0, "LDA": 601.2, "HSE06": 683.5}, {"member": "Al0.75Sc0.25N", "r²SCAN+rVV10": 59.4, "r²SCAN": 104.9, "PBEsol": -10.9, "LDA": -34.6, "HSE06": 68.5}], "agreement": {"margin": 2.0, "all methods": {"on_each_member's_sign": {"agree": 2, "disagree": 1}, "on_each_pair's_order": {"agree": 3, "disagree": 0}}, "r²SCAN against r²SCAN+rVV10": {"on_each_member's_sign": {"agree": 3, "disagree": 0}, "on_each_pair's_order": {"agree": 3, "disagree": 0}, "mean_difference": 47.4, "mean_absolute_difference_as_percent_of_the_mean_size": 15.6, "mean_absolute_difference_in_changes_between_members_as_percent_of_their_mean_size": 2.2}, "PBEsol against r²SCAN+rVV10": {"on_each_member's_sign": {"agree": 2, "disagree": 1}, "on_each_pair's_order": {"agree": 3, "disagree": 0}, "mean_difference": -63.2, "mean_absolute_difference_as_percent_of_the_mean_size": 20.8, "mean_absolute_difference_in_changes_between_members_as_percent_of_their_mean_size": 9.7}, "LDA against r²SCAN+rVV10": {"on_each_member's_sign": {"agree": 2, "disagree": 1}, "on_each_pair's_order": {"agree": 3, "disagree": 0}, "mean_difference": -73.4, "mean_absolute_difference_as_percent_of_the_mean_size": 24.2, "mean_absolute_difference_in_changes_between_members_as_percent_of_their_mean_size": 13.8}, "HSE06 against r²SCAN+rVV10": {"on_each_member's_sign": {"agree": 3, "disagree": 0}, "on_each_pair's_order": {"agree": 3, "disagree": 0}, "mean_difference": 20.3, "mean_absolute_difference_as_percent_of_the_mean_size": 8.2, "mean_absolute_difference_in_changes_between_members_as_percent_of_their_mean_size": 11.5}}}, {"quantity": "the wurtzite phase's gap, in eV", "methods_and_checks": ["DFT, from structures that the learned potential PET-MAD proposed. Each semilocal functional has its own relaxations, and any other method is a single point on those of r²SCAN+rVV10. The gap counts a defect's level. The nearest checks against measurements follow. The HSE06 gap, against AlScN, AlBN, AlYN and ZnMgO films: 12% off on 13 values (mark 10%); the changes are 39% off; 7 of 8 go the right way. This missed our marks."], "members": [{"member": "AlN", "r²SCAN+rVV10": 2.93, "r²SCAN": 2.94, "PBEsol": 2.52, "LDA": 2.51, "HSE06": 3.73}, {"member": "GaN", "r²SCAN+rVV10": 2.29, "r²SCAN": 2.29, "PBEsol": 1.82, "LDA": 2.02, "HSE06": 3.13}, {"member": "Al0.75Sc0.25N", "r²SCAN+rVV10": 2.61, "r²SCAN": 2.63, "PBEsol": 2.27, "LDA": 2.24, "HSE06": 3.42}], "agreement": {"margin": 0.03, "all methods": {"on_each_member's_sign": {"agree": 3, "disagree": 0}, "on_each_pair's_order": {"agree": 3, "disagree": 0}}, "r²SCAN against r²SCAN+rVV10": {"on_each_member's_sign": {"agree": 3, "disagree": 0}, "on_each_pair's_order": {"agree": 3, "disagree": 0}, "mean_difference": 0.01, "mean_absolute_difference_as_percent_of_the_mean_size": 0.4, "mean_absolute_difference_in_changes_between_members_as_percent_of_their_mean_size": 3.1}, "PBEsol against r²SCAN+rVV10": {"on_each_member's_sign": {"agree": 3, "disagree": 0}, "on_each_pair's_order": {"agree": 3, "disagree": 0}, "mean_difference": -0.407, "mean_absolute_difference_as_percent_of_the_mean_size": 15.6, "mean_absolute_difference_in_changes_between_members_as_percent_of_their_mean_size": 20.3}, "LDA against r²SCAN+rVV10": {"on_each_member's_sign": {"agree": 3, "disagree": 0}, "on_each_pair's_order": {"agree": 3, "disagree": 0}, "mean_difference": -0.353, "mean_absolute_difference_as_percent_of_the_mean_size": 13.5, "mean_absolute_difference_in_changes_between_members_as_percent_of_their_mean_size": 23.4}, "HSE06 against r²SCAN+rVV10": {"on_each_member's_sign": {"agree": 3, "disagree": 0}, "on_each_pair's_order": {"agree": 3, "disagree": 0}, "mean_difference": 0.817, "mean_absolute_difference_as_percent_of_the_mean_size": 31.3, "mean_absolute_difference_in_changes_between_members_as_percent_of_their_mean_size": 6.3}}}, {"quantity": "the barrier to uniform reversal by the layered hexagonal structure, in meV per formula unit", "methods_and_checks": ["DFT, from structures that the learned potential PET-MAD proposed. Each semilocal functional has its own relaxations, and any other method is a single point on those of r²SCAN+rVV10. A barrier is its top over the starting state, so it leaves out the larger climb from any lower structure on the way. Barriers have no measured values. The nearest checks against measurements follow, for r²SCAN+rVV10. The steepest slope of a uniform reversal's energy against its polarisation, in stress-free cells, against alloy films' coercive fields: 4.0 times as large on 9 values (mark 50%). This missed our marks. In clamped AlScN it's 6 times. Films switch by nuclei and moving walls. That slope's relative changes, against those of coercive fields: the changes are 39% off; 12 of 14 go the right way. This met our marks."], "members": [{"member": "AlN", "r²SCAN+rVV10": 153.5, "r²SCAN": 162.2, "PBEsol": 123.1, "LDA": 120.4, "HSE06": 149.8}, {"member": "GaN", "r²SCAN+rVV10": 339.0, "r²SCAN": 346.5, "PBEsol": 319.8, "LDA": 330.6, "HSE06": 340.9}, {"member": "Al0.75Sc0.25N", "r²SCAN+rVV10": 54.5, "r²SCAN": 63.5, "PBEsol": 28.7, "LDA": 22.3, "HSE06": 51.9}], "agreement": {"margin": 2.0, "all methods": {"on_each_member's_sign": {"agree": 3, "disagree": 0}, "on_each_pair's_order": {"agree": 3, "disagree": 0}}, "r²SCAN against r²SCAN+rVV10": {"on_each_member's_sign": {"agree": 3, "disagree": 0}, "on_each_pair's_order": {"agree": 3, "disagree": 0}, "mean_difference": 8.4, "mean_absolute_difference_as_percent_of_the_mean_size": 4.6, "mean_absolute_difference_in_changes_between_members_as_percent_of_their_mean_size": 0.5}, "PBEsol against r²SCAN+rVV10": {"on_each_member's_sign": {"agree": 3, "disagree": 0}, "on_each_pair's_order": {"agree": 3, "disagree": 0}, "mean_difference": -25.1, "mean_absolute_difference_as_percent_of_the_mean_size": 13.8, "mean_absolute_difference_in_changes_between_members_as_percent_of_their_mean_size": 3.9}, "LDA against r²SCAN+rVV10": {"on_each_member's_sign": {"agree": 3, "disagree": 0}, "on_each_pair's_order": {"agree": 3, "disagree": 0}, "mean_difference": -24.6, "mean_absolute_difference_as_percent_of_the_mean_size": 13.5, "mean_absolute_difference_in_changes_between_members_as_percent_of_their_mean_size": 8.7}, "HSE06 against r²SCAN+rVV10": {"on_each_member's_sign": {"agree": 3, "disagree": 0}, "on_each_pair's_order": {"agree": 3, "disagree": 0}, "mean_difference": -1.47, "mean_absolute_difference_as_percent_of_the_mean_size": 1.5, "mean_absolute_difference_in_changes_between_members_as_percent_of_their_mean_size": 2.0}}}, {"quantity": "the barrier on the lowest free path found, in meV per formula unit", "methods_and_checks": ["DFT, from structures that the learned potential PET-MAD proposed. Each semilocal functional has its own relaxations, and any other method is a single point on those of r²SCAN+rVV10. A barrier is its top over the starting state, so it leaves out the larger climb from any lower structure on the way. On a free path the rows of atoms needn't reverse in step, so its barrier depends on the cell's size. The main method is r²SCAN+rVV10. The other methods have only the saddle that is highest in the main one. Barriers have no measured values. The nearest checks against measurements follow, for r²SCAN+rVV10. The steepest slope of a uniform reversal's energy against its polarisation, in stress-free cells, against alloy films' coercive fields: 4.0 times as large on 9 values (mark 50%). This missed our marks. In clamped AlScN it's 6 times. Films switch by nuclei and moving walls. That slope's relative changes, against those of coercive fields: the changes are 39% off; 12 of 14 go the right way. This met our marks."], "members": [{"member": "AlN", "r²SCAN+rVV10": 81.1, "r²SCAN": 78.2, "PBEsol": 79.2, "LDA": 81.8, "HSE06": 78.7}, {"member": "GaN", "r²SCAN+rVV10": 102.6, "r²SCAN": 97.0, "PBEsol": 96.0, "LDA": 102.6, "HSE06": 93.4}, {"member": "Al0.75Sc0.25N", "note": "Its own record lists a doubt. In r²SCAN no saddle was found near the free path's top, so it has no value there.", "r²SCAN+rVV10": 47.5, "PBEsol": 18.8, "LDA": 11.7, "HSE06": 44.6}], "agreement": {"margin": 2.0, "all methods": {"on_each_member's_sign": {"agree": 3, "disagree": 0}, "on_each_pair's_order": {"agree": 3, "disagree": 0}}, "PBEsol against r²SCAN+rVV10": {"on_each_member's_sign": {"agree": 3, "disagree": 0}, "on_each_pair's_order": {"agree": 3, "disagree": 0}, "mean_difference": -12.4, "mean_absolute_difference_as_percent_of_the_mean_size": 16.1, "mean_absolute_difference_in_changes_between_members_as_percent_of_their_mean_size": 48.6}, "LDA against r²SCAN+rVV10": {"on_each_member's_sign": {"agree": 3, "disagree": 0}, "on_each_pair's_order": {"agree": 3, "disagree": 0}, "mean_difference": -11.7, "mean_absolute_difference_as_percent_of_the_mean_size": 15.8, "mean_absolute_difference_in_changes_between_members_as_percent_of_their_mean_size": 66.2}, "HSE06 against r²SCAN+rVV10": {"on_each_member's_sign": {"agree": 3, "disagree": 0}, "on_each_pair's_order": {"agree": 3, "disagree": 0}, "mean_difference": -4.83, "mean_absolute_difference_as_percent_of_the_mean_size": 6.3, "mean_absolute_difference_in_changes_between_members_as_percent_of_their_mean_size": 12.3}, "r²SCAN against r²SCAN+rVV10": {"on_each_member's_sign": {"agree": 2, "disagree": 0}, "on_each_pair's_order": {"agree": 1, "disagree": 0}, "mean_difference": -4.25, "mean_absolute_difference_as_percent_of_the_mean_size": 4.6, "mean_absolute_difference_in_changes_between_members_as_percent_of_their_mean_size": 12.6}}}, {"quantity": "the polarisation that reverses by the layered hexagonal structure, in μC/cm²", "methods_and_checks": ["DFT, from structures that the learned potential PET-MAD proposed. Each semilocal functional has its own relaxations, and any other method is a single point on those of r²SCAN+rVV10. The nearest checks against measurements follow, for r²SCAN+rVV10. The polarisation, against the remanent one of AlScN, AlBN, AlYN, AlGdN, GaScN and ZnMgO films: 7% off on 15 values (mark 10%); the changes are 37% off; 6 of 6 go the right way. This met our marks."], "members": [{"member": "AlN", "r²SCAN+rVV10": 123.5, "r²SCAN": 123.5, "PBEsol": 122.3, "LDA": 123.8}, {"member": "GaN", "r²SCAN+rVV10": 125.9, "r²SCAN": 125.5, "PBEsol": 125.7, "LDA": 128.0}, {"member": "Al0.75Sc0.25N", "r²SCAN+rVV10": 103.9, "r²SCAN": 105.3, "PBEsol": 100.4, "LDA": 99.3}], "agreement": {"margin": 0.3, "all methods": {"on_each_member's_sign": {"agree": 3, "disagree": 0}, "on_each_pair's_order": {"agree": 3, "disagree": 0}}, "r²SCAN against r²SCAN+rVV10": {"on_each_member's_sign": {"agree": 3, "disagree": 0}, "on_each_pair's_order": {"agree": 3, "disagree": 0}, "mean_difference": 0.333, "mean_absolute_difference_as_percent_of_the_mean_size": 0.5, "mean_absolute_difference_in_changes_between_members_as_percent_of_their_mean_size": 8.2}, "PBEsol against r²SCAN+rVV10": {"on_each_member's_sign": {"agree": 3, "disagree": 0}, "on_each_pair's_order": {"agree": 3, "disagree": 0}, "mean_difference": -1.63, "mean_absolute_difference_as_percent_of_the_mean_size": 1.4, "mean_absolute_difference_in_changes_between_members_as_percent_of_their_mean_size": 15.0}, "LDA against r²SCAN+rVV10": {"on_each_member's_sign": {"agree": 3, "disagree": 0}, "on_each_pair's_order": {"agree": 3, "disagree": 0}, "mean_difference": -0.733, "mean_absolute_difference_as_percent_of_the_mean_size": 2.0, "mean_absolute_difference_in_changes_between_members_as_percent_of_their_mean_size": 30.5}}}]}